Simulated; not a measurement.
{"formula": "Y3Co2Cu", "space_group": "P4/mmm", "property": "magnetic ground state among collinear orders", "method": {"name": "r²SCAN", "program": "dft", "known_error": "On metals of V to Ni other than oxides and halides in our tests, it told rightly whether a magnet has a net moment or is an antiferromagnet in 82 of 96, made strong magnets' net moments 14% too large on average, and gave moments to 13 of 22 that have no magnetic order. Its competing phases and elements may have used any of our builds. Put on one zero, their energies agreed within 0.13 meV per atom in nine of ten, but about one magnetic run in fifty ended in another state."}, "notes": ["The moments are spins alone, and a site's is that within a sphere whose radius is about 0.4 of its atom's shortest bond.", "A label such as Y1 counts that element's sites, in the structure's order.", "r²SCAN puts the magnetic metals Cr, Fe and Co too low in energy beside many of their compounds, so one that has been made can seem unstable, most of all where that element is among its competing phases.", "Plain r²SCAN's moments in the antiferromagnetic metals that we tested were about right where the measured ones are large, but 1 to 2 μB too high where those are about 2 μB or less. Plain r²SCAN also gives moments, small or large, to many metals that have no magnetic order."], "caution": "Some of these results are doubtful; see the notes after them.", "values": {"magnetic_order": "antiferromagnetic", "kind_of_order_is_decided_in_this_method": true, "net_moment_μB_per_formula_unit": 0.0, "site_moments_μB": {"Y1": [0.28, -0.28], "Y2": [0.18, -0.18], "Co": [1.43, -1.43]}, "list_of_orders": [{"order": "parallel spins", "energy_meV_per_magnetic_atom": 0}, {"order": "the ground state's order (spins opposed in none of the Co–Co pairs at 3.42 Å, none at 3.45 Å, all at 6.81 Å and none at 6.84 Å)", "energy_meV_per_magnetic_atom": 0.3}, {"order": "spins opposed in none of the Co–Co pairs at 3.42 Å, all at 3.45 Å, none at 6.81 Å and none at 6.84 Å", "energy_meV_per_magnetic_atom": 23}, {"order": "spins opposed in none of the Co–Co pairs at 3.42 Å, all at 3.45 Å, all at 6.81 Å and none at 6.84 Å", "energy_meV_per_magnetic_atom": 42}, {"order": "spins opposed in all of the Co–Co pairs at 3.42 Å, none at 3.45 Å, none at 6.81 Å and none at 6.84 Å", "energy_meV_per_magnetic_atom": 179}]}, "structure": {"cell": {"a": 3.405, "c": 10.334}, "sites": [["Y", "1a", 0, 0, 0], ["Y", "2g", 0, 0, 0.3249], ["Co", "2h", 0.5, 0.5, 0.1676], ["Cu", "1d", 0.5, 0.5, 0.5]], "relaxed_in": "r²SCAN", "starting_structure": "a calculated one from the Alexandria database"}, "ground_state": {"method": "r²SCAN", "program": "dft", "energy_above_hull_meV_per_atom": 16}, "notes_on_the_results": {"notes": ["By their coarse meshes of k-points, the list's energies can be several meV off.", "Spins are parallel out to 6.81 Å, and opposed in all of the Co–Co pairs at 6.87 Å and in none at 7.61 Å. The spins form (001) layers 3.5 to 6.9 Å apart, two up and two down.", "This is the lowest state found from 14 collinear starts. The list's distances and energies, per Co, are from rougher runs with fewer k-points, on the structure relaxed from parallel spins. With the two compared states relaxed and with the full k-points, this state lies 6.4 meV per Co below parallel spins. The list leaves out further states, from +57 up."]}}